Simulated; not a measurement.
{"formula": "Ti3TaC4", "space_group": "Pm-3m", "property": "electric field gradients and quadrupole couplings", "method": {"name": "r²SCAN", "program": "dft", "known_error": "In our tests on 74 crystals, 83 quadrupole couplings of various elements lay typically 10% from the measured ones, and within 25% four times in five, though small ones can be far off."}, "notes": ["The gradients are for atoms at rest. Vzz is the tensor's principal value of largest size. A coupling is the size of eQVzz/h, for the isotope's tabulated quadrupole moment Q (Stone, IAEA, INDC(NDS)-0833, 2021). A site's number counts its element's sites in the structure's order.", "Spin–orbit coupling is left out, which can move the gradients at and beside Ta. In our tests it moved some heavy elements' by next to nothing, and Bi's in Bi₂Se₃ by over half."], "caution": "Some of these results are doubtful; see the notes after them.", "values": {"sites": {"Ti": {"Vzz_1e21_V_per_m2": -0.18, "asymmetry": 0.0, "Vzz_axis": "along ⟨100⟩ (towards a neighbouring C)", "isotope": "49Ti", "quadrupole_coupling_size_MHz": 1.05, "highest_NQR_line_MHz": 0.225}, "Ta": {"Vzz_1e21_V_per_m2": 0.0}, "C1": {"Vzz_1e21_V_per_m2": 0.0}, "C2": {"Vzz_1e21_V_per_m2": -0.45, "asymmetry": 0.0}}}, "structure": {"cell": {"a": 4.366}, "sites": [["Ti", "3c", 0, 0.5, 0.5], ["Ta", "1a", 0, 0, 0], ["C", "1b", 0.5, 0.5, 0.5], ["C", "3d", 0.5, 0, 0]], "relaxed_in": "r²SCAN", "starting_structure": "a calculated one, made by putting other elements into a structure from the Materials Project or the Crystallography Open Database and relaxing it with the learned potential PET-OMat"}, "ground_state": {"method": "r²SCAN", "program": "dft", "energy_above_hull_meV_per_atom": 0, "magnetic_order": "none"}, "notes_on_the_results": {"notes": ["At Ti, a coarser mesh of k-points changes the gradient by 6%.", "Among the atoms of Ti, Vzz lies along 3 different directions.", "At C2, a coarser mesh of k-points may change the gradient by up to a quarter, or by 0.04 × 10²¹ V/m² where it is small."]}, "run_times": {"this_property": ["r²SCAN single point with electric field gradients, 2 runs (8 atoms): 9 s (2,916 k-points) and 11 s (4,394 k-points) on 4 vCPUs (AMD EPYC)."]}}